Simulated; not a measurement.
{"film": "hydrogenated amorphous carbon (a-C:H) with 36% H", "gas": "CO", "method": "Plane-wave PAW DFT in VASP 6.6.1, at Γ, in fixed periodic cells with one neutral molecule or atom of the gas. The learned potential PET-MAD-S 1.6, with D3, proposed the sites and paths, and chose the optimiser's steps. Any structure here was then relaxed on r²SCAN+rVV10's own forces, with a cutoff of 400 eV and VASP's standard PAW datasets for most non-metals. Those settings also gave the vibrations, and leave multiple bonds such as N₂'s about 1% too long. Energies are single points at those structures, with more accurate datasets and a cutoff of 600 eV, in r²SCAN+rVV10, rev-vdW-DF2, PBE0-D3(BJ) and r²SCAN. The last lacks long-range dispersion, and any of them may prefer another site or path than the first's. Spin is assumed to be absent. Energies have no zero-point or thermal term, unless they say so.", "cells": "The film is modelled by 5 periodic cells, with no surface, which were chosen from 12 for a low energy and a wide gap. Each was built from chosen groups, with no dangling bond, by Wooten, Winer and Weaire's bond switching on our own rough springs, at a chosen 1.75 g/cm³, so its chemistry is assumed, and a deposited film has more defects. The learned potential PET-MAD-S 1.6 then relaxed each, with or without a brief anneal, and kept whichever of 20 or more local disturbances lowered it, and r²SCAN+rVV10 relaxed it to zero stress. This case tried 5 of them, with their atoms relaxed again in VASP.", "check_against_measurements": "This case has no verdict of its own. r²SCAN+rVV10's medians, with zero-point energy, were compared with measurements by marks that were set beforehand. For He, Ne, H₂, O₂, Ar and N₂ in plain, melt-quenched amorphous SiO₂ they're 0.07 eV from silica glass's heats of solution on average, and five bind too strongly. That passes the mark of 0.1 eV, but is 64% of their mean size, so it shows little more than that they're small. SiO₂ of ordinary density that was built by bond switching does the same.", "known_errors": "These are in r²SCAN+rVV10, with percentages of the values' mean size. A case's cells scatter by 0.12 eV (33%) on average, as a standard deviation, so a median of five is itself rough. In cells of 22 films, nearly all of light elements, eight k-points, relaxing at the final settings, or single points in a second code (our DFT code) each moved the value by at most 0.006 eV (under 2%) on average, as did eight copies of the cell with one molecule, in the learned potential. A harder search from another seed found a site more than 0.05 eV lower in 1 of 30 cells, by 0.38 eV (57% of that one).", "film_alone": {"atoms_in_a_cell": {"C": 96, "H": 54}, "density_g_per_cm3": 1.79, "median_gap_at_Γ_eV": {"r²SCAN+rVV10": 2.04, "rev-vdW-DF2": 1.89, "PBE0-D3(BJ)": 3.52, "r²SCAN": 2.05}}, "definitions": "A cell's energy of solution is that of moving one molecule or atom from the vacuum to the lowest site found in that cell, and is negative where it binds. The gas has to stay whole, with no new covalent bond, though it may bind to a metal's ion, and H₂O, NH₃, HF and H₂ to any cation. The potential relaxed it from dozens of starts in each cell, and r²SCAN+rVV10 from the lowest few of those. A real film also has rare sites that cells so small lack, which could hold the first of a gas more tightly. The gas's vibrations are harmonic, with the film held. One whose force constant is negative or under 0.05 eV/Å² is listed as soft, and is raised to that wherever it's used. The film's strain energy is that of its atoms as they stand, with the gas taken away, minus the relaxed film's. Two of the film's atoms count as bonded up to 0.33 Å beyond their covalent radii's sum, but not a metal to a metal, Si or Ge, nor two cations that only share an edge. A bond is listed as broken or made only if their distance also changes by more than 0.5 Å.", "cells_with_a_value": 5, "doubts": ["Some of these results are doubtful; see the notes after them."], "free_gas_in_r²SCAN+rVV10": {"bonds_Å": [1.135], "wavenumbers_per_cm": [2190]}, "median_energy_of_solution_eV": {"r²SCAN+rVV10": -0.33, "rev-vdW-DF2": -0.31, "PBE0-D3(BJ)": -0.31, "r²SCAN": -0.06}, "methods_with_dispersion_agree": {"on_the_sign": true, "spread_eV": 0.02, "as_a_percent_of_r²SCAN+rVV10's": 6}, "r²SCAN+rVV10's_median_with_the_gas's_zero-point_energy_eV": -0.31, "by_cell": {"cell 1": {"energy_above_the_free_gas_eV": {"r²SCAN+rVV10": -0.22, "rev-vdW-DF2": -0.13, "PBE0-D3(BJ)": -0.16, "r²SCAN": 0.08}, "r²SCAN+rVV10": {"zero-point_energy_above_the_free_gas's_eV": 0.04, "gas's_wavenumbers_per_cm": [70, 120, 150, 180, 190, 2130], "gas's_bonds_Å": [1.141], "nearest_contacts_Å": "O···H 2.38, C···H 2.45, O···H 2.52, O···H 2.62, O···H 2.63, C···H 2.66", "gas's_Bader_charge": -0.06, "from_its_centre_to_the_untouched_film's_nearest_atom_Å": 2.3, "film's_largest_move_Å": "H 0.18", "film's_strain_energy_eV": 0.02, "film's_bonds_changed": "none", "gas's_atoms_from_its_centre_Å": "O 0.14 0.45 -0.13; C -0.19 -0.60 0.18", "film's_atoms_within_4_Å_of_that_centre": "H -1.86 0.80 -1.36; H 0.24 -0.91 -2.43; H -0.39 0.83 -2.57; H 1.78 -0.17 -2.10; H 1.65 -1.85 1.21; H -2.07 1.76 0.60; H -0.10 1.77 2.17; H 1.85 1.84 1.29; C -0.44 1.00 2.86; C 0.19 -0.16 3.10; C 1.27 -0.89 -2.77; H -2.35 -1.79 -1.31; H -1.33 -1.40 -2.65; C -2.92 0.57 -1.46; C 2.15 -1.44 2.08; H -0.47 -3.20 0.79; H -1.07 -2.10 2.35; C 1.55 -0.61 2.94; H 2.96 1.64 -0.07; C -3.13 1.53 0.82; C 2.68 2.31 0.76; C -3.05 0.51 1.93; C -2.36 -1.64 -2.39; H 2.44 -2.87 -0.20; C -0.51 1.34 -3.52; C -3.71 0.99 -0.47; C -3.27 -0.81 1.94; C 1.88 -2.23 -2.66"}}, "cell 2": {"energy_above_the_free_gas_eV": {"r²SCAN+rVV10": -0.39, "rev-vdW-DF2": -0.35, "PBE0-D3(BJ)": -0.33, "r²SCAN": -0.1}, "r²SCAN+rVV10": {"zero-point_energy_above_the_free_gas's_eV": 0.03, "gas's_wavenumbers_per_cm": [60, 80, 90, 110, 170, 2140], "gas's_bonds_Å": [1.14], "nearest_contacts_Å": "O···H 2.52, C···H 2.58, O···H 2.74, O···H 2.77, C···H 2.91, O···H 2.91", "gas's_Bader_charge": -0.05, "from_its_centre_to_the_untouched_film's_nearest_atom_Å": 2.67, "film's_largest_move_Å": "H 0.03", "film's_strain_energy_eV": 0.0, "film's_bonds_changed": "none", "gas's_atoms_from_its_centre_Å": "O 0.00 -0.24 -0.43; C 0.00 0.32 0.57", "film's_atoms_within_4_Å_of_that_centre": "H 0.40 -2.63 0.25; H 2.00 -1.83 0.64; H -1.10 2.57 -0.02; H 0.21 1.97 -2.03; H -2.83 0.36 -0.71; H 2.69 0.92 -0.80; H 1.56 2.83 -0.22; C 0.90 -1.83 2.51; C 2.08 -2.17 1.68; H 1.64 -0.95 -2.89; C -2.96 -1.77 -0.26; C -2.49 -2.19 0.99; H -0.63 0.25 3.41; C -3.46 -0.35 -0.13; H -2.06 1.30 -2.54; C -3.27 -0.06 1.38; C -2.70 -1.25 1.94; H -1.01 -3.18 -1.21; H 2.51 0.21 2.57; C -0.27 -2.47 2.64; C 0.19 -3.67 0.47; C -1.22 3.58 -0.45; C 0.14 2.98 -2.46; C 3.55 0.73 -1.44; H 1.37 1.18 3.49; H 2.95 -1.64 2.08; C 1.11 -0.95 3.70; H -0.13 3.50 1.92"}}, "cell 3": {"energy_above_the_free_gas_eV": {"r²SCAN+rVV10": -0.33, "rev-vdW-DF2": -0.31, "PBE0-D3(BJ)": -0.31, "r²SCAN": -0.06}, "r²SCAN+rVV10": {"zero-point_energy_above_the_free_gas's_eV": 0.02, "gas's_wavenumbers_per_cm": [40, 50, 80, 90, 110, 2170], "gas's_bonds_Å": [1.137], "nearest_contacts_Å": "O···H 2.67, C···H 2.67, O···H 2.71, C···H 2.72, O···H 2.75, C···H 2.79", "gas's_Bader_charge": -0.03, "from_its_centre_to_the_untouched_film's_nearest_atom_Å": 2.64, "film's_largest_move_Å": "H 0.07", "film's_strain_energy_eV": 0.0, "film's_bonds_changed": "none", "gas's_atoms_from_its_centre_Å": "O -0.43 0.01 0.23; C 0.57 -0.01 -0.31", "film's_atoms_within_4_Å_of_that_centre": "H 0.96 2.25 1.07; H -1.67 1.25 -1.88; H -0.08 0.26 -2.94; H -1.98 2.21 -0.07; H -1.61 -1.43 2.15; H 1.42 -2.66 -0.44; H -1.11 -2.71 1.09; H 2.76 -1.10 1.14; H -0.66 -0.53 3.26; H -2.43 0.54 2.61; C -1.68 -2.50 2.00; H -2.88 1.81 1.41; C 1.70 2.90 1.52; C 0.14 1.15 -3.54; H 3.03 2.10 -0.67; H 1.77 2.04 -2.62; H -2.81 -2.29 -1.21; C -2.60 1.51 -2.40; H 0.06 3.29 -2.00; H 0.60 -1.61 -3.45; H 2.61 -0.22 -2.85; C 1.71 -3.49 0.23; C 2.85 -1.94 1.84; H 3.36 1.58 1.25; C 1.89 -3.02 1.63; H -0.65 1.83 3.45; H 2.89 0.31 2.71; C -2.38 3.15 -0.46"}}, "cell 4": {"energy_above_the_free_gas_eV": {"r²SCAN+rVV10": 0.13, "rev-vdW-DF2": 0.17, "PBE0-D3(BJ)": 0.2, "r²SCAN": 0.47}, "r²SCAN+rVV10": {"zero-point_energy_above_the_free_gas's_eV": 0.05, "gas's_wavenumbers_per_cm": [70, 160, 200, 220, 260, 2070], "gas's_bonds_Å": [1.146], "nearest_contacts_Å": "C···H 2.25, O···H 2.31, O···H 2.43, C···C 2.70, C···C 2.78, O···C 2.86", "gas's_Bader_charge": -0.11, "from_its_centre_to_the_untouched_film's_nearest_atom_Å": 2.08, "film's_largest_move_Å": "H 0.27", "film's_strain_energy_eV": 0.08, "film's_bonds_changed": "none", "gas's_atoms_from_its_centre_Å": "O 0.02 -0.22 0.44; C -0.03 0.30 -0.58", "film's_atoms_within_4_Å_of_that_centre": "H -0.11 2.15 0.70; H 1.14 0.33 2.39; H -1.67 0.36 2.07; C 2.40 1.48 0.09; C -2.32 -0.81 -1.50; C -2.78 -0.98 -0.24; C 1.08 -2.63 -0.88; C 0.00 -3.02 -0.18; C 2.86 0.43 1.11; C 3.03 -0.74 0.15; C 0.91 -2.03 -2.23; C 2.73 1.10 -1.18; C 0.50 3.04 0.75; C -1.38 -2.82 -0.63; H 0.30 1.88 2.69; C 3.08 -0.32 -1.14; C -1.65 -2.10 -1.97; C 2.21 0.21 2.53; C -0.36 -1.99 -2.79; H 0.13 -0.96 3.33; C -2.56 -2.35 0.28; C 2.02 2.84 0.48; C -2.89 0.43 -2.04; H -2.35 -2.37 1.36; C -2.62 0.80 2.40; C -3.78 0.08 0.12; C -0.21 3.54 -1.60; H 0.38 3.47 1.74; C 2.09 -1.53 -3.03"}}, "cell 5": {"energy_above_the_free_gas_eV": {"r²SCAN+rVV10": -0.39, "rev-vdW-DF2": -0.38, "PBE0-D3(BJ)": -0.37, "r²SCAN": -0.12}, "r²SCAN+rVV10": {"zero-point_energy_above_the_free_gas's_eV": 0.02, "gas's_wavenumbers_per_cm": [40, 50, 60, 90, 100, 2160], "gas's_bonds_Å": [1.138], "nearest_contacts_Å": "C···H 2.68, O···H 2.69, C···H 2.71, O···H 2.78, O···H 2.91, O···H 2.95", "gas's_Bader_charge": -0.02, "from_its_centre_to_the_untouched_film's_nearest_atom_Å": 2.9, "film's_largest_move_Å": "H 0.02", "film's_strain_energy_eV": 0.0, "film's_bonds_changed": "none", "gas's_atoms_from_its_centre_Å": "O -0.05 0.42 0.24; C 0.07 -0.56 -0.32", "film's_atoms_within_4_Å_of_that_centre": "H -0.54 -0.62 2.78; H -0.43 -2.62 1.31; H 1.96 2.05 0.97; H -1.72 1.64 -1.86; H -0.53 -0.52 -2.97; H 0.99 0.73 -2.84; H 2.75 0.18 -1.54; H -2.64 1.75 0.16; H 1.18 0.56 3.03; H -1.61 1.91 2.32; H 0.53 -3.56 -0.49; H -0.41 1.14 3.44; C 2.59 -1.00 2.64; C -2.73 2.69 -0.40; C 1.85 1.36 -3.09; H -1.83 -3.44 0.14; C -0.56 -1.29 3.65; C -0.07 -3.31 2.09; H 1.33 3.18 -1.88; C -2.35 2.54 -1.87; C 2.96 2.22 1.41; C 2.23 0.37 3.26; H -3.92 -0.66 -0.10; C 3.10 0.80 -2.37; H 0.60 2.72 2.86"}}}, "notes_on_the_results": {"doubts": ["The gas broke up or bonded to the film in 39 of the learned potential's 940 relaxations to a site. Those runs are left out. Many starts force it into tight places, so that share isn't a likelihood. Such a reaction could hold it more tightly, or carry it through in another form."]}, "run_times": ["r²SCAN+rVV10 relaxation and vibrations of the free gas, in VASP (2 atoms): 667 s on 16 vCPUs (AMD EPYC).", "single points in r²SCAN+rVV10, then rev-vdW-DF2, then r²SCAN, then PBE0-D3(BJ), in VASP, 16 runs (2 to 152 atoms): 187 to 1,296 s each on 16 vCPUs (AMD EPYC, Intel Xeon).", "r²SCAN+rVV10 relaxation of the film alone, in VASP, 8 runs (150 atoms): 154 to 320 s each on 16 vCPUs (AMD EPYC, Intel Xeon).", "the search for sites and paths with the learned potential PET-MAD-S 1.6, 4 runs (152 atoms): 4,082 to 7,361 s each on 16 vCPUs (AMD EPYC, Intel Xeon).", "r²SCAN+rVV10 relaxation of the gas at a site, in VASP, 12 runs (152 atoms): 157 to 357 s each on 16 vCPUs (AMD EPYC).", "r²SCAN+rVV10 search for the saddle at a top, in VASP, 21 runs (152 atoms): 301 to 997 s each on 16 vCPUs (AMD EPYC, Intel Xeon).", "r²SCAN+rVV10 relaxations from both sides of the highest top, in VASP, 6 runs (152 atoms): 645 to 1,637 s each on 16 vCPUs (AMD EPYC, Intel Xeon).", "single points in r²SCAN+rVV10, in VASP, 10 runs (150 atoms): 134 to 377 s each on 16 vCPUs (AMD EPYC, Intel Xeon).", "r²SCAN+rVV10 vibrations of the gas in the held film, in VASP, 10 runs (152 atoms): 452 to 922 s each on 16 vCPUs (AMD EPYC, Intel Xeon).", "the search for sites and paths with a learned potential, with no result as it ran out of memory: 6,398 s on 16 vCPUs (Intel Xeon).", "the search for sites and paths with the learned potential PET-MAD-S 1.6 (152 atoms): 10,675 s on 32 vCPUs (AMD EPYC)."]}